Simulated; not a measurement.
{"formula": "BaHgCdBr6", "space_group": "P312", "property": "refractive index and optical absorption", "method": {"name": "r²SCAN+rVV10 by independent particles, moved to HSE06's gap, without excitons, local fields, phonons or spin–orbit coupling", "program": "dft", "known_error": "In our tests on 54 crystals with direct gaps over 1.2 eV, it missed the refractive index measured below the gap by 3% on average, while Abbe numbers were about a quarter too high, and absorption near the edge was often only half the measured."}, "notes": ["If p, d or f levels of Hg form a band edge, spin–orbit coupling mixes them, which can brighten a weak or forbidden transition, though not one that parity forbids, and can shrink the spread between polarisations.", "The onsets share the error of HSE06's gap. In our tests on 31 oxides and halides of Zn, Cd, Ga, In, Ge, Sn or Sb, HSE06's gap was nearly always narrower than the measured one, by 0.55 eV on average.", "The remaining notes are on the crystal's structure and ground state.", "The gap of a halide in r²SCAN+rVV10 is typically 25 to 35% too narrow, by our tests."], "caution": "Some of these results are doubtful; see the notes after them.", "values": {"refractive_index_at_long_wavelengths": 1.94, "electronic_permittivity": 3.74, "refractive_index_at_589_nm": 2.0, "refractive_index_at_589_nm_by_polarisation": {"across c": 2.0, "along c": 1.99}, "birefringence_at_long_wavelengths": 0.01, "birefringence_at_589_nm": 0.012, "abbe_number": 20, "onset_of_direct_absorption_at_1_per_μm_eV": 3.7, "onset_above_band_gap_eV": 0.38, "onset_of_direct_absorption_at_10_per_μm_eV": 4.11, "direct_absorption_at_589_nm_per_μm": 0, "efficiency_of_an_ideal_solar_cell_0.5_μm_thick_by_direct_absorption_percent": 0.7}, "structure": {"cell": {"a": 7.17, "c": 6.877}, "sites": [["Ba", "1a", 0, 0, 0], ["Hg", "1d", "1/3", "2/3", 0.5], ["Cd", "1f", "2/3", "1/3", 0.5], ["Br", "6l", 0.3709, 0.0041, 0.265]], "relaxed_in": "r²SCAN+rVV10", "starting_structure": "a calculated one from the Alexandria database"}, "ground_state": {"method": "r²SCAN+rVV10", "program": "dft", "energy_above_hull_meV_per_atom": 73, "magnetic_order": "none"}, "notes_on_the_results": {"notes": ["Every transition is moved up by 0.70 eV, which makes the least direct gap 3.49 eV, as in HSE06. The band gap in HSE06 is 3.32 eV, and without phonons nothing is absorbed between the two.", "The transition across r²SCAN+rVV10's least direct gap, at Γ, is weak: its Kane energy 2|p|²/m is 0.23 eV, as a mean over polarisations (0.35 across c and 0.00 along c). That is summed over the 2 transitions within about 0.03 eV of the lowest. The first transition at that point whose mean Kane energy is 1 eV or more lies 0.25 eV higher.", "Some polarisation reaches 1 per μm at 3.64 eV, and at 3.75 eV all of them do, a spread of 0.11 eV. By axis, it is first reached at 3.64 eV across c and 3.75 eV along c.", "Up to 10 eV, the mean ε₂, smoothed by 0.1 eV, has a peak of 5.3 at 7.4 eV.", "Spin–orbit coupling, which is left out, narrows the least direct gap by 0.10 eV, and may move the onsets by as much."]}, "run_times": {"this_property": ["HSE06 single point with band energies (9 atoms, 4×4×4 k-mesh, bands at 4 k-points): 23 s on 16 vCPUs (AMD EPYC).", "r²SCAN+rVV10 single point with independent-particle optics (9 atoms, 4×4×4 k-mesh, 104 bands, k·p interpolation between the k-points): 69 s on 4 vCPUs (Intel Xeon).", "r²SCAN+rVV10 single point with independent-particle optics (9 atoms, 4×4×4 k-mesh, 1 k-point for the optics, 27 empty bands): 39 s on 4 vCPUs (Intel Xeon).", "Together these used 13 vCPU-minutes."]}}